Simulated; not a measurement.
{"formula": "AlVO4", "space_group": "I-4", "property": "electronic permittivity and Born charges", "method": {"name": "HSE06 perturbation theory, with the ions held, on the structure from r²SCAN", "program": "dft", "known_error": "In our tests of HSE06 on 19 crystals without moments, the electronic permittivity was typically 2% from the measured one, and at worst 35% too low."}, "notes": ["The indices and the reflectance, at normal incidence, hold well below the gap and above the vibrations, and the polarisability is by Clausius and Mossotti's relation. A single permittivity is a mean over directions, and the single index and the reflectance follow from the mean electronic permittivity. The principal indices are listed lowest first, and the birefringence is their spread.", "Tensors have x along a and y in the plane of a and b, and a Born tensor is that of the atom at its site's listed position, with a row for each direction of the field.", "The structure's stability wasn't tested in HSE06.", "The remaining notes are on the crystal's structure and ground state.", "In our tests on thirteen oxides of pentavalent V, the gap in r²SCAN was from 13% narrower than the measured one to 30% wider, and more often wider."], "caution": "The crystal's structure or ground state is in some doubt; see the notes after the results.", "values": {"electronic_permittivity": 2.39, "refractive_index": 1.55, "principal_refractive_indices": [1.546, 1.546, 1.548], "birefringence": 0.002, "reflectance_below_the_gap": 0.046, "electronic_polarisability_Å3_per_formula_unit": 9.24, "electronic_permittivity_tensor": [[2.39, 0, 0], [0, 2.39, 0], [0, 0, 2.4]], "born_charges_e": [{"site": "Al", "mean": 3.77, "tensor": [[3.75, -0.41, 0], [0.41, 3.75, 0], [0, 0, 3.82]]}, {"site": "V", "mean": 3.93, "tensor": [[3.93, 0.27, 0], [-0.27, 3.93, 0], [0, 0, 3.94]]}, {"site": "O", "mean": -1.92, "tensor": [[-0.82, 0.18, 0.13], [0.11, -3.02, -1.59], [0.12, -1.58, -1.94]]}]}, "structure": {"cell": {"a": 5.547, "c": 7.937}, "sites": [["Al", "2a", 0, 0, 0], ["V", "2c", 0, 0.5, 0.25], ["O", "8g", 0.0438, 0.2536, 0.1267]], "relaxed_in": "r²SCAN", "starting_structure": "a calculated one from the Open Quantum Materials Database"}, "ground_state": {"method": "r²SCAN", "program": "dft", "energy_above_hull_meV_per_atom": 40, "magnetic_order": "none"}, "notes_on_the_results": {"notes": ["The remaining notes are on the crystal's structure and ground state.", "The crystal's relaxation moved far from the starting structure.", "The crystal lies 40 meV per atom above another structure of this formula, one from the Materials Project in space group P-1."]}, "run_times": {"this_property": ["HSE06 single point (6 atoms, 3×3×3 k-mesh): 10 s on 16 vCPUs (Intel Xeon).", "HSE06 DFPT permittivity and Born charges with their ground state (6 atoms, 3×3×3 k-mesh, further k-points of its own for the field's response): 22 s on 16 vCPUs (Intel Xeon).", "Together these used 8.5 vCPU-minutes."]}}